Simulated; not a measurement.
{"material": "amorphous SiO₂/largely crystalline HfO₂ with an oxide layer of 50% Tb and 50% Ti", "family": "dipole layers between amorphous silica and largely crystalline hafnia", "design": {"dopant": "Tb", "codopant": "Ti", "share": 50}, "added_cations_1e14_per_cm2": {"Tb": 3.63, "Ti": 3.63}, "method": "Learned potentials made this structure. NEP89 quenched the two films, and PET-MAD relaxed them, and then, with every mass set to 25 u, melted the middle of the stack at 5000 K, held it at 3200 K for 4.5 ps, cooled it to 1400 K in 9 ps and then to 100 K, and relaxed it. r²SCAN in our DFT code at 500 eV (PAW, Γ point, dipole correction) then relaxed it for up to 12 steps, towards 0.12 eV/Å. Atoms tagged 0 stayed where the potentials put them, and those tagged 2 moved as one body. The undoped stacks' and crystalline oxides' values were calculated beforehand in our DFT code, with the same PAW files. A threshold shift is the vacuum step of a blank, which is the same stack with a layer of HfO₂, less this stack's. The learned potential is poor for open 4f shells, so it melted Y in place of Tb, and only the DFT relaxation tells the two apart. There Tb is trivalent, with its 4f electrons held in the core, so their levels are left out of the gap.", "check_against_measurements": "This method missed its check: for six elements, differences between mean shifts were 0.32 V off, where 0.25 was allowed and predicting no change gives 0.44. That supports a large change's direction, and not its size. The other quantities are unchecked. No measured shift was compared for Tb. Measured with Ti alone, in other stacks: about +0.25 V for 1 nm of its oxide (Maeng et al., Applied Physics Letters 96, 082905, 2010).", "limits": "There is no silicon channel, gate metal or fixed charge, and the layer was put at the interface by hand. The potentials have no explicit long-range electrostatics. PET-MAD's energies favour large dipoles more than r²SCAN's do, so it probably exaggerates differences between layers. The slab's free faces can set its gap. The melt's height is fixed by an assumed volume for each oxide, which the added thickness mostly repeats.", "note": "This is one small glass. Its step scatters from glass to glass by 0.6 to 1.2 V, depending on the layer, so only the mean of many is a prediction. A state's shares are as our DFT code divides it among the atoms, and another division would give other shares.", "caution": "Some of these results are doubtful; see the notes after them.", "zero_of_the_shifts": "The blank only adds HfO₂ to HfO₂, which should shift nothing, yet its vacuum step lies 0.26 ± 0.05 V from that of the stack with no layer, for an unknown cause. So the zero of these shifts is unsure by about that much, and those from the blank were mostly more negative than the measured ones. This layer's mean shift is negative from the blank and positive from the stack with no layer, so the calculation doesn't show which way it moves a threshold.", "threshold_shift_of_all_cells_V": {"mean": -0.234, "standard_error": 0.068, "cells": 128, "mean_from_the_stack_with_no_layer": 0.031}, "r2SCAN": {"vacuum_step_hafnia_less_silica_eV": -0.383, "slab_gap_eV": 3.306, "highest_filled_state_shares": {"O": 0.95, "Si": 0.0, "Hf": 0.05, "Ti": 0.0, "Tb": 0.0}, "lowest_empty_state_shares": {"O": 0.22, "Si": 0.01, "Hf": 0.02, "Ti": 0.74, "Tb": 0.01}, "threshold_shift_V": -0.071, "largest_force_left_eV_per_angstrom": 0.059, "dopants": {"Tb": {"effective_coordination_number": 5.77, "oxygen_bond_angstrom": 2.284, "share_of_its_oxygens_on_Si": 0.42, "share_of_its_oxygens_on_Hf": 0.58}, "Ti": {"effective_coordination_number": 4.76, "oxygen_bond_angstrom": 1.898, "share_of_its_oxygens_on_Si": 0.33, "share_of_its_oxygens_on_Hf": 0.56}}, "Si_O_Si_bridges": 42, "oxygens_on_one_Si": 12, "O_O_bonds": 0}, "structure_from_the_learned_potentials": {"cell_angstrom": [10.5, 10.5, 29.0], "elements": "O O Si Si Si O O O Si O O Si O O Si O Si O Si Si O O O O O Si O Si O O O O Si O Si Si O O Si O O O O Si O O O O O O Si O O Si O O O O O O Si O Si O Si Si O O O Si Si O O O O O O O Hf O O Hf O Hf O Hf Hf O Hf O Hf Hf O O Hf O O O Hf O O O O O O Hf O O Hf O O Hf O O Hf O Hf O Hf O Hf Hf Hf O Hf O Hf O O O Hf O O O O O O O O O Hf O O Hf Ti O O Tb O O O O O Ti Tb O O Tb O Tb Ti O O Ti O O", "tags": "1110001110011001101110100001111000000010001001111010111100111110101110002211112111212211122112112221222112211121111121111221221112121211221111121111111111111111111111", "positions_angstrom": [[7.642, 8.112, 11.192], [1.32, 10.204, 10.896], [0.294, 6.308, 10.596], [5.177, 0.056, 6.777], [10.236, 8.836, 7.163], [8.065, 0.122, 8.476], [9.828, 9.767, 15.084], [3.577, 0.63, 10.121], [7.829, 9.632, 11.59], [1.141, 4.42, 7.556], [4.697, 5.555, 5.596], [2.249, 4.118, 10.919], [8.004, 9.755, 13.188], [2.021, 5.082, 5.192], [1.091, 3.98, 5.99], [1.06, 5.122, 11.373], [3.928, 7.621, 12.493], [6.965, 6.523, 6.74], [0.095, 9.294, 10.308], [5.352, 3.478, 9.082], [0.884, 6.37, 9.087], [5.476, 10.496, 8.34], [7.821, 6.812, 9.058], [4.266, 1.364, 6.378], [8.49, 2.088, 6.747], [3.159, 6.142, 5.722], [2.283, 10.496, 5.406], [6.678, 0.65, 9.234], [9.273, 5.903, 10.901], [1.879, 2.655, 10.238], [5.2, 4.012, 10.615], [9.384, 10.019, 6.367], [2.674, 8.983, 5.92], [4.204, 9.258, 6.497], [2.622, 1.268, 6.39], [8.585, 3.684, 6.403], [8.774, 4.814, 7.584], [2.877, 6.382, 7.309], [2.847, 1.765, 9.24], [6.706, 0.15, 6.17], [2.934, 7.616, 5.038], [1.292, 8.655, 6.751], [8.952, 1.989, 13.716], [8.154, 0.487, 6.898], [1.854, 2.555, 5.811], [9.374, 10.078, 11.104], [2.908, 4.883, 9.61], [2.574, 7.398, 13.386], [6.499, 2.285, 9.141], [9.471, 7.399, 6.97], [3.04, 0.872, 14.245], [7.084, 4.106, 5.812], [6.808, 5.726, 11.427], [8.668, 2.596, 15.17], [6.804, 0.105, 10.772], [4.198, 6.349, 11.481], [10.009, 3.853, 5.557], [5.543, 4.683, 7.96], [3.615, 8.859, 11.472], [0.367, 7.876, 11.044], [7.861, 6.623, 10.652], [2.992, 3.884, 12.332], [2.923, 10.286, 11.315], [2.164, 1.002, 7.95], [5.324, 5.203, 11.736], [2.068, 5.464, 8.372], [7.912, 0.831, 20.124], [3.986, 2.73, 8.646], [9.671, 1.828, 16.276], [8.352, 6.4, 7.602], [6.032, 5.204, 6.486], [10.206, 9.215, 8.743], [9.423, 3.316, 22.317], [1.917, 10.177, 21.699], [10.232, 1.672, 20.282], [4.945, 2.129, 17.226], [2.305, 3.819, 18.072], [4.68, 7.076, 18.616], [3.36, 8.577, 22.147], [7.099, 2.481, 15.659], [7.709, 4.491, 20.404], [8.509, 8.845, 18.381], [10.002, 8.66, 23.962], [5.882, 3.653, 20.909], [1.948, 1.582, 23.624], [3.129, 1.54, 21.961], [3.219, 8.466, 17.964], [5.114, 5.668, 21.133], [8.79, 1.563, 18.498], [4.177, 3.359, 22.113], [8.735, 1.397, 22.113], [0.677, 10.377, 20.013], [10.065, 10.421, 18.177], [6.859, 4.733, 22.858], [6.1, 0.142, 20.999], [1.992, 6.717, 18.109], [9.814, 7.01, 22.076], [7.261, 7.723, 23.888], [5.985, 6.597, 22.937], [2.047, 10.121, 18.512], [9.928, 10.152, 21.822], [1.553, 3.532, 21.824], [2.029, 8.628, 23.777], [6.767, 2.117, 21.872], [4.768, 4.675, 16.182], [0.674, 6.903, 23.537], [1.771, 6.792, 21.838], [2.262, 1.73, 20.04], [6.14, 7.197, 19.957], [2.525, 5.143, 20.121], [1.94, 5.007, 23.846], [3.47, 1.29, 18.346], [1.915, 1.59, 16.957], [7.666, 0.056, 17.554], [0.763, 10.496, 16.453], [2.812, 8.248, 20.147], [8.768, 5.22, 22.078], [7.834, 6.868, 18.876], [1.106, 3.528, 19.779], [5.244, 4.298, 18.789], [1.097, 6.841, 19.896], [3.072, 5.153, 22.138], [0.56, 3.365, 23.518], [3.765, 7.055, 16.315], [8.43, 8.52, 22.484], [9.944, 1.4, 23.805], [1.986, 7.059, 15.198], [10.276, 5.23, 20.135], [10.101, 3.288, 18.395], [7.428, 10.313, 22.481], [3.697, 5.347, 17.92], [9.964, 5.191, 23.858], [6.582, 8.83, 15.605], [5.445, 8.368, 21.7], [7.514, 6.921, 21.512], [6.828, 9.088, 19.699], [3.99, 6.743, 23.199], [4.356, 0.001, 22.385], [1.827, 8.801, 16.3], [7.524, 3.109, 18.244], [8.568, 4.918, 18.557], [4.493, 10.077, 17.879], [4.829, 1.549, 20.128], [0.736, 10.25, 23.411], [3.568, 4.112, 14.073], [1.43, 0.696, 14.542], [9.33, 4.11, 15.189], [5.868, 0.352, 16.215], [3.462, 2.433, 14.562], [3.038, 0.678, 12.631], [2.261, 4.929, 15.11], [0.078, 6.65, 14.902], [7.379, 5.219, 16.763], [9.151, 5.964, 15.75], [10.1, 0.349, 13.255], [5.168, 7.74, 13.466], [10.058, 5.563, 17.303], [0.784, 3.537, 16.462], [10.284, 8.445, 19.644], [5.782, 6.649, 15.191], [8.222, 8.633, 14.96], [7.938, 6.891, 14.481], [8.861, 7.94, 16.654], [6.106, 3.615, 17.049], [4.064, 10.469, 15.024], [5.217, 4.831, 13.357]]}, "structure_after_r2SCAN": {"cell_angstrom": [10.5, 10.5, 29.0], "elements": "O O Si Si Si O O O Si O O Si O O Si O Si O Si Si O O O O O Si O Si O O O O Si O Si Si O O Si O O O O Si O O O O O O Si O O Si O O O O O O Si O Si O Si Si O O O Si Si O O O O O O O Hf O O Hf O Hf O Hf Hf O Hf O Hf Hf O O Hf O O O Hf O O O O O O Hf O O Hf O O Hf O O Hf O Hf O Hf O Hf Hf Hf O Hf O Hf O O O Hf O O O O O O O O O Hf O O Hf Ti O O Tb O O O O O Ti Tb O O Tb O Tb Ti O O Ti O O", "tags": "1110001110011001101110100001111000000010001001111010111100111110101110002211112111212211122112112221222112211121111121111221221112121211221111121111111111111111111111", "positions_angstrom": [[7.601, 8.107, 11.213], [1.315, 10.247, 10.882], [0.34, 6.322, 10.612], [5.177, 0.056, 6.777], [10.236, 8.836, 7.163], [8.065, 0.122, 8.476], [9.922, 9.791, 14.862], [3.598, 0.624, 10.014], [7.796, 9.637, 11.564], [1.141, 4.42, 7.556], [4.697, 5.555, 5.596], [2.3, 4.136, 10.918], [7.963, 9.853, 13.144], [2.021, 5.082, 5.192], [1.091, 3.98, 5.99], [1.092, 5.117, 11.37], [4.026, 7.642, 12.316], [6.965, 6.523, 6.74], [0.112, 9.292, 10.297], [5.356, 3.463, 9.049], [0.899, 6.375, 9.09], [5.476, 10.496, 8.34], [7.883, 6.863, 9.053], [4.266, 1.364, 6.378], [8.49, 2.088, 6.747], [3.159, 6.142, 5.722], [2.283, 10.496, 5.406], [6.677, 0.654, 9.216], [9.317, 5.957, 10.923], [1.913, 2.668, 10.24], [5.212, 3.957, 10.584], [9.384, 10.019, 6.367], [2.674, 8.983, 5.92], [4.204, 9.258, 6.497], [2.622, 1.268, 6.39], [8.585, 3.684, 6.403], [8.774, 4.814, 7.584], [2.877, 6.382, 7.309], [2.854, 1.795, 9.212], [6.706, 0.15, 6.17], [2.934, 7.616, 5.038], [1.292, 8.655, 6.751], [8.946, 2.074, 13.393], [8.154, 0.487, 6.898], [1.854, 2.555, 5.811], [9.348, 10.032, 11.049], [2.929, 4.888, 9.589], [2.696, 7.362, 13.22], [6.508, 2.282, 9.084], [9.471, 7.399, 6.97], [3.107, 0.907, 14.079], [7.084, 4.106, 5.812], [6.87, 5.65, 11.309], [8.701, 2.655, 14.861], [6.78, 0.114, 10.748], [4.306, 6.373, 11.313], [10.009, 3.853, 5.557], [5.543, 4.683, 7.96], [3.615, 8.853, 11.302], [0.435, 7.896, 11.043], [7.899, 6.642, 10.643], [3.108, 3.957, 12.287], [2.952, 10.293, 11.21], [2.164, 1.002, 7.95], [5.371, 5.195, 11.638], [2.068, 5.464, 8.372], [8.08, 0.763, 19.794], [3.979, 2.753, 8.589], [9.702, 1.87, 15.95], [8.352, 6.4, 7.602], [6.032, 5.204, 6.486], [10.206, 9.215, 8.743], [9.567, 3.352, 22.0], [2.061, 10.213, 21.381], [10.345, 1.748, 20.006], [5.03, 2.136, 16.947], [2.354, 3.844, 17.786], [4.788, 7.067, 18.322], [3.504, 8.613, 21.83], [7.142, 2.53, 15.371], [7.835, 4.554, 20.078], [8.621, 8.885, 18.118], [10.146, 8.696, 23.645], [6.02, 3.704, 20.594], [2.092, 1.618, 23.306], [3.273, 1.576, 21.643], [3.363, 8.49, 17.69], [5.251, 5.71, 20.826], [8.873, 1.592, 18.178], [4.321, 3.395, 21.796], [8.878, 1.433, 21.796], [0.787, 10.456, 19.726], [10.18, 10.474, 17.905], [7.002, 4.769, 22.541], [6.232, 0.15, 20.685], [2.069, 6.756, 17.804], [9.958, 7.046, 21.759], [7.404, 7.759, 23.571], [6.129, 6.633, 22.62], [2.173, 10.117, 18.25], [10.072, 10.188, 21.505], [1.697, 3.568, 21.507], [2.173, 8.664, 23.46], [6.925, 2.141, 21.476], [4.8, 4.648, 15.887], [0.818, 6.939, 23.22], [1.915, 6.828, 21.521], [2.351, 1.756, 19.737], [6.26, 7.22, 19.645], [2.656, 5.187, 19.795], [2.084, 5.043, 23.529], [3.577, 1.273, 18.075], [1.982, 1.595, 16.725], [7.806, 0.082, 17.21], [0.864, 10.49, 16.209], [2.975, 8.263, 19.842], [8.912, 5.256, 21.761], [7.954, 6.9, 18.569], [1.187, 3.558, 19.481], [5.314, 4.303, 18.506], [1.198, 6.887, 19.606], [3.215, 5.189, 21.821], [0.704, 3.401, 23.201], [3.857, 7.049, 16.053], [8.574, 8.556, 22.166], [10.088, 1.436, 23.488], [2.049, 7.065, 15.007], [10.402, 5.271, 19.824], [10.168, 3.311, 18.094], [7.571, 10.349, 22.164], [3.736, 5.364, 17.666], [10.108, 5.227, 23.541], [6.654, 8.771, 15.522], [5.588, 8.404, 21.383], [7.654, 6.97, 21.192], [6.9, 9.113, 19.349], [4.134, 6.779, 22.881], [4.5, 0.037, 22.068], [1.925, 8.816, 16.047], [7.579, 3.116, 17.982], [8.657, 4.948, 18.222], [4.629, 10.084, 17.594], [4.911, 1.523, 19.825], [0.88, 10.286, 23.094], [3.708, 4.156, 14.068], [1.489, 0.768, 14.322], [9.375, 4.157, 14.872], [5.972, 0.373, 15.903], [3.534, 2.448, 14.443], [3.178, 0.722, 12.477], [2.317, 4.952, 14.982], [0.164, 6.677, 14.548], [7.429, 5.23, 16.493], [9.27, 5.999, 15.415], [10.147, 0.428, 13.064], [5.285, 7.836, 13.249], [10.16, 5.57, 16.973], [0.852, 3.526, 16.16], [10.39, 8.485, 19.356], [5.874, 6.658, 14.967], [8.294, 8.673, 14.815], [8.032, 6.966, 14.231], [9.036, 7.95, 16.418], [6.17, 3.62, 16.793], [4.086, 10.452, 14.848], [5.307, 4.912, 13.265]]}, "notes_on_the_results": {"known_limit": "Where our DFT code holds a lanthanide's 4f shell in the core, it uses pslibrary's PAW files with an added f projector. That projector was set by agreement with VASP, so a repeat in VASP isn't wholly independent. "}, "run_times": ["melt and quench of 2 cells with the learned potential PET-MAD, 64 runs (166 atoms): 2,041 to 7,983 s each on 4 vCPUs (AMD EPYC, Intel Xeon).", "r²SCAN relaxation in our DFT code, 128 runs (166 atoms): 125 to 1,268 s each on 16 vCPUs (AMD EPYC, Intel Xeon).", "HSE06 single point in our DFT code, 4 runs (166 atoms): 578 to 921 s each on 16 vCPUs (AMD EPYC, Intel Xeon)."]}